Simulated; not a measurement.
{"formula": "Rb2GdIrO6", "space_group": "Fm-3m", "property": "relaxed structure and formation energy", "method": {"name": "r²SCAN", "program": "Our DFT code, and our DFT code for spin–orbit coupling, in r²SCAN's locally collinear form", "known_error": "On oxides and halides in our tests, it missed measured formation enthalpies by 0.07 eV per atom and volumes by 1% on average. Its competing phases and elements may have used any of our builds. Put on one zero, their energies agreed within 0.13 meV per atom in nine of ten, but about one magnetic run in fifty ended in another state."}, "notes": ["A learned potential took the relaxation's first steps, and DFT finished it. No distortion of lower symmetry was looked for, except any that an order of spins or orbitals brings, so the crystal may be unstable against one.", "The hull is built from a list of measured and predicted phases of these elements, in the same method. Most of those were relaxed by a learned potential and then loosely by DFT, which in a few left the potential's cell as it was.", "In our tests the cohesive energies of 22 transition metals missed by 0.4 eV per atom on average, and a compound carries its elements' errors in proportion.", "The states at the Fermi level are averaged over about 0.1 eV.", "The formation energy is relative to bcc Rb, ferromagnetic hcp Gd, fcc Ir and O₂ molecules.", "Our list of phases has no other structure of this formula, so none was compared.", "Without a U, r²SCAN can turn an insulating oxide or halide with moments into a metal.", "The magnetic orders were compared without spin–orbit coupling, which is strong on Ir, and can change which is lowest.", "r²SCAN can give a metal moments that are too large, or that the real one lacks, and can choose the wrong order."], "caution": "Some of these results are doubtful; see the notes after them.", "values": {"formation_energy_eV_per_atom": -1.827, "energy_above_hull_meV_per_atom": 5, "cohesive_energy_eV_per_atom": 4.8, "band_gap_eV": 0.0, "states_at_fermi_level_per_eV_per_atom": 0.53, "unenhanced_sommerfeld_coefficient_mJ_per_K2_per_mol_of_atoms": 1.25, "density_g_per_cm3": 6.96, "volume_Å3_per_atom": 14.71, "magnetic_order": "antiferromagnetic", "kind_of_order_is_decided_in_this_method": false, "net_moment_μB_per_formula_unit": 0.0, "formation_energy_with_spin_orbit_eV_per_atom": -1.84, "band_gap_with_spin_orbit_eV": 0.0, "states_at_fermi_level_with_spin_orbit_per_eV_per_atom": 0.34, "dimensions_of_bonding": 3, "is_polar": false, "nearest_neighbours_Å": {"Ir–O": 1.9, "Gd–O": 2.29, "Rb–O": 2.97}, "neighbours": {"Rb": "12 O at 2.97 Å [RbO₁₂ cuboctahedron]", "Gd": "6 O at 2.29 Å [GdO₆ octahedron]", "Ir": "6 O at 1.90 Å [IrO₆ octahedron]", "O": "1 Ir at 1.90 Å, 1 Gd at 2.29 Å and 4 Rb at 2.97 Å"}, "shortest_distances_of_other_pairs_Å": {"Rb–Gd": 3.63, "Rb–Ir": 3.63}, "lowest_mixture_of_other_formulas": [{"formula": "Rb4Ir2O9", "space_group": "P-1", "share_of_atoms": 0.375, "formation_energy_eV_per_atom": -1.188, "structure_is_from": "our own calculations"}, {"formula": "Gd6IrO12", "space_group": "R-3", "share_of_atoms": 0.317, "formation_energy_eV_per_atom": -3.149, "structure_is_by_analogy": true}, {"formula": "Rb3IrO5", "space_group": "P3_121", "share_of_atoms": 0.3, "formation_energy_eV_per_atom": -1.299, "structure_is_by_analogy": true}, {"formula": "O2", "space_group": "C2/m", "share_of_atoms": 0.008, "formation_energy_eV_per_atom": -0.028, "structure_is_from": "the Materials Project"}], "energy_above_that_mixture_meV_per_atom": 5}, "structure": {"cell": {"a": 8.38}, "sites": [["Rb", "8c", 0.25, 0.25, 0.25], ["Gd", "4a", 0, 0, 0], ["Ir", "4b", 0.5, 0.5, 0.5], ["O", "24e", 0.2733, 0, 0]], "relaxed_in": "r²SCAN", "before_relaxation": {"source": "a guess, made by putting other elements into another crystal's structure, and relaxing or resizing it with learned potentials", "space_group": "Fm-3m", "cell": {"a": 8.4}, "sites": [["Rb", "8c", 0.25, 0.25, 0.25], ["Gd", "4a", 0, 0, 0], ["Ir", "4b", 0.5, 0.5, 0.5], ["O", "24e", 0.2721, 0, 0]]}}, "notes_on_the_results": {"notes": ["The values with spin–orbit coupling rest on a further run, with no atom moved and the spins started along c. All the others leave it out. In our tests on six compounds, our DFT code and VASP differed by 0.01 eV per atom on average in the coupling's effect on the formation energy. The states vary steeply with energy near the Fermi level, so their average can be far from the density at that level itself.", "Through its 6 O, Gd shares corners with 6 Ir. Through its 6 O, Ir shares corners with 6 Gd. That count leaves out Rb.", "The relaxed crystal is itself among the listed phases, one built by analogy with a form of Rb₂LaIrO₆.", "The magnetic order is undecided, since the lowest states are too close to rank with confidence.", "The Ir ions lie on a symmetry axis and, by a rough count from the net moment, may have their d level partly filled. Uniform strains that split it led to no clearly lower state, but no run started from a Jahn–Teller distortion that alternates from ion to ion. So r²SCAN could have missed a gap that needs such a distortion, or an order of the orbitals or charges.", "Spin–orbit coupling's change in the states at the Fermi level is so large that it may come from a sharp peak in the density of states, and is then unreliable.", "With the coupling, single spins ended up to 55° from their starting order and axis, so its changes include that.", "With spin–orbit coupling, Ir's spin density can point many ways within each atom, and r²SCAN has no unique form for that. The run with it takes the locally collinear form, which follows the spin's direction at each point. The gap and Ir's spin can depend strongly on that choice, and on the code. The projected form, which is our DFT code's default and takes only the spin along one axis, tends to give narrower gaps, and the multicollinear form wider ones. None is known to be the most accurate. We haven't tested this form's energies or densities of states against another code."]}, "run_times": {"relaxation_and_ground_state": ["The learned potential PET-OMat, first guess at the structure, which DFT may not use (10 atoms): 10 s on 4 vCPUs (AMD EPYC).", "Our DFT code, r²SCAN single point, 18 runs (spin-polarised): from 7 s (10 atoms, 6×6×6 k-mesh, light settings) to 32 s (10 atoms, 9×9×9 k-mesh) on 4 vCPUs, summing to 4.0 min.", "Our DFT code, r²SCAN single point, 7 runs (spin-polarised): from 7 s (20 atoms, 64 k-points, light settings) to 22 s (20 atoms, 432 k-points) on 16 vCPUs, summing to 93 s.", "Our DFT code, r²SCAN relaxation, 6 runs (spin-polarised): from 5 s (10 atoms, 7×7×7 k-mesh, 5 steps) to 39 s (20 atoms, 196 k-points, 5 steps) on 16 vCPUs, summing to 2.1 min.", "Our DFT code, r²SCAN single point with band energies (20 atoms, 432 k-points, bands at 98 k-points, spin-polarised): 72 s on 16 vCPUs (Intel Xeon).", "Our DFT code, r²SCAN single point (20 atoms, 64 k-points, with the density of states on a finer mesh, spin-polarised): 27 s on 16 vCPUs (Intel Xeon).", "Our DFT code, r²SCAN+SOC single point (20 atoms, 64 k-points, with the density of states on a finer mesh): 11 min on 16 vCPUs (Intel Xeon).", "Together these used 4.7 vCPU-hours."]}}